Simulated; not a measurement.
{"formula": "Rb2AgInF6", "space_group": "Fm-3m", "property": "electric field gradients and quadrupole couplings", "method": {"name": "r²SCAN", "program": "dft", "known_error": "In our tests on 74 crystals, 83 quadrupole couplings of various elements lay typically 10% from the measured ones, and within 25% four times in five, though small ones can be far off."}, "notes": ["The gradients are for atoms at rest. Vzz is the tensor's principal value of largest size.", "Spin–orbit coupling is left out, which can move the gradients at and beside In. In our tests it moved some heavy elements' by next to nothing, and Bi's in Bi₂Se₃ by over half.", "The remaining notes are on the crystal's structure and ground state.", "r²SCAN puts Cu's and Ag's filled d levels too high, so such a compound's gap is typically 1 to 2 eV too narrow, and can close."], "structure": {"cell": {"a": 8.918}, "sites": [["Rb", "8c", 0.25, 0.25, 0.25], ["Ag", "4a", 0, 0, 0], ["In", "4b", 0.5, 0.5, 0.5], ["F", "24e", 0.2675, 0, 0]], "relaxed_in": "r²SCAN", "starting_structure": "a calculated one from the Materials Project"}, "values": {"sites": {"Rb": {"Vzz_1e21_V_per_m2": 0.0}, "Ag": {"Vzz_1e21_V_per_m2": 0.0}, "In": {"Vzz_1e21_V_per_m2": 0.0}, "F": {"Vzz_1e21_V_per_m2": 8.59, "asymmetry": 0.0, "Vzz_axis": "along ⟨100⟩ (towards a neighbouring In)"}}}, "ground_state": {"method": "r²SCAN", "program": "dft", "energy_above_hull_meV_per_atom": 0, "magnetic_order": "none"}, "notes_on_the_results": {"notes": ["Among the atoms of F, Vzz lies along 3 different directions.", "By Löwdin's projections, F's p orbital along the axis of Vzz holds 1.82 electrons, and the two across it 1.95 each on average. These counts move charge from anions to cations, so they compare only between sites with like neighbours, and to about 0.03 electron. In our tests an imbalance of under 0.2 electron followed the gradient poorly."]}, "run_times": {"this_property": ["r²SCAN single point with electric field gradients (10 atoms, 6×6×6 k-mesh): 10 s on 4 vCPUs (Intel Xeon).", "r²SCAN single point (10 atoms, 6×6×6 k-mesh): 8 s on 4 vCPUs (Intel Xeon).", "Together these used 72 vCPU-seconds."]}}